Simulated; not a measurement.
{"formula": "MgBeS2", "space_group": "P-4m2", "property": "refractive index and optical absorption", "method": {"name": "r²SCAN by independent particles, moved to HSE06's gap, without excitons, local fields, phonons or spin–orbit coupling", "program": "dft", "known_error": "In our tests on 54 crystals with direct gaps over 1.2 eV, it missed the refractive index measured below the gap by 3% on average, while Abbe numbers were about a quarter too high, and absorption near the edge was often only half the measured."}, "notes": ["The remaining notes are on the crystal's structure and ground state.", "The gap in r²SCAN is typically 20 to 30% too narrow, by our tests."], "values": {"refractive_index_at_long_wavelengths": 2.1, "electronic_permittivity": 4.4, "refractive_index_at_589_nm": 2.15, "refractive_index_at_589_nm_by_polarisation": {"across c": 2.15, "along c": 2.16}, "birefringence_at_long_wavelengths": 0.004, "birefringence_at_589_nm": 0.004, "abbe_number": 28, "onset_of_direct_absorption_at_1_per_μm_eV": 4.99, "onset_above_band_gap_eV": 0.75, "onset_of_direct_absorption_at_10_per_μm_eV": 5.79, "direct_absorption_at_589_nm_per_μm": 0, "efficiency_of_an_ideal_solar_cell_0.5_μm_thick_by_direct_absorption_percent": 0.0}, "structure": {"cell": {"a": 3.669, "c": 5.435}, "sites": [["Mg", "1a", 0, 0, 0], ["Be", "1c", 0.5, 0.5, 0.5], ["S", "2g", 0, 0.5, 0.2881]], "relaxed_in": "r²SCAN", "starting_structure": "a calculated one from the Alexandria database"}, "ground_state": {"method": "r²SCAN", "program": "dft", "energy_above_hull_meV_per_atom": 104, "magnetic_order": "none"}, "notes_on_the_results": {"notes": ["Every transition is moved up by 0.52 eV, which makes the least direct gap 4.24 eV, as in HSE06. That is also its band gap.", "The transition across r²SCAN's least direct gap, at Γ, is weak: its Kane energy 2|p|²/m is 0.05 eV, as a mean over polarisations (0.08 across c and 0.00 along c). That is summed over the 2 transitions within about 0.03 eV of the lowest. The first transition at that point whose mean Kane energy is 1 eV or more lies 0.75 eV higher.", "Direct absorption that is under 1 per μm, but can still matter in a thick piece, begins at the least direct gap of 4.24 eV.", "Some polarisation reaches 1 per μm at 4.95 eV, and at 5.28 eV all of them do, a spread of 0.32 eV. By axis, it is first reached at 4.95 eV across c and 5.28 eV along c.", "Up to 11 eV, the mean ε₂, smoothed by 0.1 eV, has peaks of 11 at 7.2 eV and 12 at 8.3 eV.", "The onsets share the error of HSE06's gap. In our tests on crystals other than halides to which it gave 4 to 6 eV, HSE06 missed 14 measured band gaps by 0.4 eV on average, nearly always too narrow, and 28 edges of absorption by as much, either way."]}, "run_times": {"this_property": ["HSE06 single point (4 atoms, 64 k-points): 5 s on 16 vCPUs (AMD EPYC).", "r²SCAN single point with independent-particle optics (4 atoms, 216 k-points, 28 bands, k·p interpolation between the k-points): 15 s on 4 vCPUs (AMD EPYC).", "r²SCAN single point with independent-particle optics (4 atoms, 216 k-points, 1 k-point for the optics, 9 empty bands): 5 s on 4 vCPUs (AMD EPYC).", "Together these used 2.7 vCPU-minutes."]}}